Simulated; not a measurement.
{"series": "The ions of WOₙ(NH2)2, in the gas", "what_changes": "the number of O ligands, n", "about": "These values are gathered from the members' own records, and the series may have further members that aren't given here. A pair of members is compared in the methods that have both. The methods disagree on it if two put it in opposite orders, each by more than any stated margin, and it's otherwise too close to tell if one is within that margin. Signs are counted likewise. A percentage is null where the mean size is within the margin. Agreement between methods doesn't show that they're right.", "quantities": [{"quantity": "the vertical ionisation energy, in eV", "methods_and_checks": ["Single points in PySCF, in a triple-zeta basis with diffuse functions (quadruple zeta for CCSD(T)), on ωB97X-D3(BJ) structures, with a shared spin–orbit shift and, unless the value is vertical, zero-point energy. A member may never have been made. The check that follows covers only the members that are marked as within it. On 24 measured vertical ionisation energies of transition metals' compounds (d⁰ and d¹⁰ halides and oxides, metallocenes and two carbonyls), ωB97M-V is off by a mean of 0.22 eV (2.3%), which passes the limit of 5% that was set beforehand, as do its trends."], "members": [{"member": "W(NH2)2", "note": "The methods disagree on the spin of W(NH2)2: the triplet is lower in ωB97M-V, by up to 0.04 eV. The relaxed W(NH2)2 is taken as the quintet in every method.", "ωB97M-V": 7.42, "PBE0-D3(BJ)": 7.42, "r²SCAN-D4": 7.34, "B2GP-PLYP-D3(BJ)": 7.39, "CCSD(T)": 7.45}, {"member": "WO(NH2)2", "ωB97M-V": 7.23, "PBE0-D3(BJ)": 7.02, "r²SCAN-D4": 6.88, "B2GP-PLYP-D3(BJ)": 7.05, "CCSD(T)": 7.12}, {"member": "WO2(NH2)2", "note": "In the reference determinant of B2GP-PLYP-D3(BJ), WO2(NH2)2⁺ at the neutral's structure is a mixture of spins (⟨S²⟩ is 0.91, against 0.75 for a pure doublet), which makes B2GP-PLYP-D3(BJ) less sure.", "ωB97M-V": 10.06, "PBE0-D3(BJ)": 9.78, "r²SCAN-D4": 9.57, "B2GP-PLYP-D3(BJ)": 9.92, "CCSD(T)": 9.93}], "agreement": {"margin": 0.05, "all methods": {"on_each_member's_sign": {"agree": 3, "disagree": 0}, "on_each_pair's_order": {"agree": 3, "disagree": 0}}, "PBE0-D3(BJ) against ωB97M-V": {"on_each_member's_sign": {"agree": 3, "disagree": 0}, "on_each_pair's_order": {"agree": 3, "disagree": 0}, "mean_difference": -0.163, "mean_absolute_difference_as_percent_of_the_mean_size": 2.0, "mean_absolute_difference_in_changes_between_members_as_percent_of_their_mean_size": 9.9}, "r²SCAN-D4 against ωB97M-V": {"on_each_member's_sign": {"agree": 3, "disagree": 0}, "on_each_pair's_order": {"agree": 3, "disagree": 0}, "mean_difference": -0.307, "mean_absolute_difference_as_percent_of_the_mean_size": 3.7, "mean_absolute_difference_in_changes_between_members_as_percent_of_their_mean_size": 14.5}, "B2GP-PLYP-D3(BJ) against ωB97M-V": {"on_each_member's_sign": {"agree": 3, "disagree": 0}, "on_each_pair's_order": {"agree": 3, "disagree": 0}, "mean_difference": -0.117, "mean_absolute_difference_as_percent_of_the_mean_size": 1.4, "mean_absolute_difference_in_changes_between_members_as_percent_of_their_mean_size": 5.3}, "CCSD(T) against ωB97M-V": {"on_each_member's_sign": {"agree": 3, "disagree": 0}, "on_each_pair's_order": {"agree": 3, "disagree": 0}, "mean_difference": -0.07, "mean_absolute_difference_as_percent_of_the_mean_size": 1.1, "mean_absolute_difference_in_changes_between_members_as_percent_of_their_mean_size": 5.7}}}, {"quantity": "the adiabatic ionisation energy, in eV", "methods_and_checks": ["Single points in PySCF, in a triple-zeta basis with diffuse functions (quadruple zeta for CCSD(T)), on ωB97X-D3(BJ) structures, with a shared spin–orbit shift and, unless the value is vertical, zero-point energy. A member may never have been made. Each ion has the lowest form that any start reached. Other isomers weren't searched for, and may lie lower. The check that follows covers only the members that are marked as within it. On 23 measured adiabatic ionisation energies of transition metals' compounds (small oxides, carbonyls, Cp compounds and three monofluorides), ωB97M-V is off by a mean of 0.22 eV (2.9%), which passes the limit of 5% that was set beforehand, as do its trends."], "members": [{"member": "W(NH2)2", "note": "The methods disagree on the spin of W(NH2)2: the triplet is lower in ωB97M-V, by up to 0.04 eV. The relaxed W(NH2)2 is taken as the quintet in every method.", "ωB97M-V": 6.47, "PBE0-D3(BJ)": 6.47, "r²SCAN-D4": 6.38, "B2GP-PLYP-D3(BJ)": 6.41, "CCSD(T)": 6.54}, {"member": "WO(NH2)2", "ωB97M-V": 7.17, "PBE0-D3(BJ)": 6.97, "r²SCAN-D4": 6.85, "B2GP-PLYP-D3(BJ)": 7.04, "CCSD(T)": 7.12}, {"member": "WO2(NH2)2", "ωB97M-V": 9.91, "PBE0-D3(BJ)": 9.74, "r²SCAN-D4": 9.6, "B2GP-PLYP-D3(BJ)": 9.77, "CCSD(T)": 9.82}], "agreement": {"margin": 0.05, "all methods": {"on_each_member's_sign": {"agree": 3, "disagree": 0}, "on_each_pair's_order": {"agree": 3, "disagree": 0}}, "PBE0-D3(BJ) against ωB97M-V": {"on_each_member's_sign": {"agree": 3, "disagree": 0}, "on_each_pair's_order": {"agree": 3, "disagree": 0}, "mean_difference": -0.123, "mean_absolute_difference_as_percent_of_the_mean_size": 1.6, "mean_absolute_difference_in_changes_between_members_as_percent_of_their_mean_size": 5.8}, "r²SCAN-D4 against ωB97M-V": {"on_each_member's_sign": {"agree": 3, "disagree": 0}, "on_each_pair's_order": {"agree": 3, "disagree": 0}, "mean_difference": -0.24, "mean_absolute_difference_as_percent_of_the_mean_size": 3.1, "mean_absolute_difference_in_changes_between_members_as_percent_of_their_mean_size": 6.7}, "B2GP-PLYP-D3(BJ) against ωB97M-V": {"on_each_member's_sign": {"agree": 3, "disagree": 0}, "on_each_pair's_order": {"agree": 3, "disagree": 0}, "mean_difference": -0.11, "mean_absolute_difference_as_percent_of_the_mean_size": 1.4, "mean_absolute_difference_in_changes_between_members_as_percent_of_their_mean_size": 2.3}, "CCSD(T) against ωB97M-V": {"on_each_member's_sign": {"agree": 3, "disagree": 0}, "on_each_pair's_order": {"agree": 3, "disagree": 0}, "mean_difference": -0.0233, "mean_absolute_difference_as_percent_of_the_mean_size": 0.9, "mean_absolute_difference_in_changes_between_members_as_percent_of_their_mean_size": 4.7}}}, {"quantity": "the adiabatic electron affinity, in eV", "methods_and_checks": ["Single points in PySCF, in a triple-zeta basis with diffuse functions (quadruple zeta for CCSD(T)), on ωB97X-D3(BJ) structures, with a shared spin–orbit shift and, unless the value is vertical, zero-point energy. A member may never have been made. Each ion has the lowest form that any start reached. Other isomers weren't searched for, and may lie lower. The check that follows covers only the members that are marked as within it. On 36 measured adiabatic electron affinities of transition metals' compounds (mostly oxides and carbonyls, with only two halides), ωB97M-V is off by a mean of 0.20 eV (9.8%), which passes the limit of 12% that was set beforehand, as do its trends."], "members": [{"member": "W(NH2)2", "note": "The methods disagree on the spin of W(NH2)2: the triplet is lower in ωB97M-V, by up to 0.04 eV. The relaxed W(NH2)2 is taken as the quintet in every method.", "ωB97M-V": 0.83, "PBE0-D3(BJ)": 0.54, "r²SCAN-D4": 0.46, "B2GP-PLYP-D3(BJ)": 0.73, "CCSD(T)": 0.84}, {"member": "WO(NH2)2", "ωB97M-V": 0.52, "PBE0-D3(BJ)": 0.53, "r²SCAN-D4": 0.48, "B2GP-PLYP-D3(BJ)": 0.5, "CCSD(T)": 0.6}, {"member": "WO2(NH2)2", "ωB97M-V": 0.72, "PBE0-D3(BJ)": 0.58, "r²SCAN-D4": 0.5, "B2GP-PLYP-D3(BJ)": 0.48, "CCSD(T)": 0.66}], "agreement": {"margin": 0.05, "all methods": {"on_each_member's_sign": {"agree": 3, "disagree": 0}, "on_each_pair's_order": {"agree": 0, "disagree": 0, "too_close_to_tell": 3}}, "PBE0-D3(BJ) against ωB97M-V": {"on_each_member's_sign": {"agree": 3, "disagree": 0}, "on_each_pair's_order": {"agree": 0, "disagree": 0, "too_close_to_tell": 3}, "mean_difference": -0.14, "mean_absolute_difference_as_percent_of_the_mean_size": 21.3, "mean_absolute_difference_in_changes_between_members_as_percent_of_their_mean_size": 96.8}, "r²SCAN-D4 against ωB97M-V": {"on_each_member's_sign": {"agree": 3, "disagree": 0}, "on_each_pair's_order": {"agree": 0, "disagree": 0, "too_close_to_tell": 3}, "mean_difference": -0.21, "mean_absolute_difference_as_percent_of_the_mean_size": 30.4, "mean_absolute_difference_in_changes_between_members_as_percent_of_their_mean_size": 106.5}, "B2GP-PLYP-D3(BJ) against ωB97M-V": {"on_each_member's_sign": {"agree": 3, "disagree": 0}, "on_each_pair's_order": {"agree": 2, "disagree": 0, "too_close_to_tell": 1}, "mean_difference": -0.12, "mean_absolute_difference_as_percent_of_the_mean_size": 17.4, "mean_absolute_difference_in_changes_between_members_as_percent_of_their_mean_size": 71.0}, "CCSD(T) against ωB97M-V": {"on_each_member's_sign": {"agree": 3, "disagree": 0}, "on_each_pair's_order": {"agree": 3, "disagree": 0}, "mean_difference": 0.01, "mean_absolute_difference_as_percent_of_the_mean_size": 7.2, "mean_absolute_difference_in_changes_between_members_as_percent_of_their_mean_size": 45.2}}}, {"quantity": "the peak of the total cross section for ionisation by electrons, in Å²", "methods_and_checks": ["The binary-encounter-Bethe (BEB) model, on PySCF's Hartree–Fock orbitals with its threshold moved to DFT's ionisation energy, or on G₀W₀'s levels from ωB97X-D3(BJ). Both have core potentials beyond Ne. On 1 measured peak cross section of a transition metal's compound, BEB on Hartree–Fock's levels is off by 0.30 Å² (2.0%), but that is too few to judge."], "members": [{"member": "W(NH2)2", "note": "The methods disagree on the spin of W(NH2)2: the triplet is lower in ωB97M-V, by up to 0.04 eV. The relaxed W(NH2)2 is taken as the quintet in every method.", "BEB on Hartree–Fock's levels": 11.1, "BEB on G₀W₀'s levels": 13.1}, {"member": "WO(NH2)2", "BEB on Hartree–Fock's levels": 11.4, "BEB on G₀W₀'s levels": 13.2}, {"member": "WO2(NH2)2", "BEB on Hartree–Fock's levels": 11.2, "BEB on G₀W₀'s levels": 13.3}], "agreement": {"BEB on G₀W₀'s levels against BEB on Hartree–Fock's levels": {"on_each_member's_sign": {"agree": 3, "disagree": 0}, "on_each_pair's_order": {"agree": 2, "disagree": 1}, "mean_difference": 1.97, "mean_absolute_difference_as_percent_of_the_mean_size": 17.5, "mean_absolute_difference_in_changes_between_members_as_percent_of_their_mean_size": 100.0}}}, {"quantity": "the mean static electronic polarisability, in Å³", "methods_and_checks": ["ωB97M-V without its VV10 term, in PySCF, with all electrons in x2c-TZVPPall and diffuse functions. The polarisability is the electronic part alone, from the dipole in small static fields. The check that follows covers only the members that are marked as within it. On 16 measured polarisabilities (of hydrides, halides, three metallocenes and OsO4), ωB97M-V is off by a mean of 0.31 Å³ (3.6%), which passes the limit of 6% that was set beforehand, as do its trends."], "members": [{"member": "W(NH2)2", "note": "The methods disagree on the spin of W(NH2)2: the triplet is lower in ωB97M-V, by up to 0.04 eV. The relaxed W(NH2)2 is taken as the quintet in every method.", "ωB97M-V": 10.6}, {"member": "WO(NH2)2", "ωB97M-V": 10.1}, {"member": "WO2(NH2)2", "ωB97M-V": 9.36}]}]}